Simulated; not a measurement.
{"formula": "Na3CuSe2", "space_group": "R-3c", "property": "spin–orbit splittings at the band edges", "method": {"name": "r²SCAN with spin–orbit coupling", "program": "dft", "known_error": "In our tests on 11 semiconductors with no atom heavier than tellurium, r²SCAN's split-off energies were typically 5% under the measured ones (in Carrier and Wei, arXiv:cond-mat/0403409), while its gaps are usually too narrow, and its spin splittings have had only one test against measurement (Sakano et al., arXiv:1205.3005)."}, "notes": ["The bands, and so the gap, were made self-consistent with spin–orbit coupling, with no atom moved.", "The crystal has an inversion, which with time reversal keeps every level twofold, so no band's spins are split.", "Coordinates of k are in the reciprocal axes of the conventional cell.", "The remaining notes are on the crystal's structure and ground state.", "r²SCAN+rVV10 puts Cu's and Ag's filled d levels too high, so such a compound's gap is typically 0.6 to 1.1 eV too narrow, and can close."], "structure": {"cell": {"a": 7.78, "c": 16.779}, "sites": [["Na", "18e", 0.2836, 0, 0.25], ["Cu", "6b", 0, 0, 0], ["Se", "12c", 0, 0, 0.1331]], "relaxed_in": "r²SCAN+rVV10", "starting_structure": "a calculated one from the Alexandria database"}, "values": {"r²SCAN_gap_without_the_coupling_eV": 2.29, "r²SCAN_gap_with_the_coupling_eV": 2.27, "valence_top_at": "zone-boundary point k = (0, 0.5, 1)", "conduction_bottom_at": "Γ", "valence_spin_splitting_meV": 0, "valence_spin_splitting_coefficient_α_eV_Å": 0, "conduction_spin_splitting_meV": 0, "conduction_spin_splitting_coefficient_α_eV_Å": 0}, "ground_state": {"method": "r²SCAN+rVV10", "program": "dft", "energy_above_hull_meV_per_atom": 42, "magnetic_order": "none"}, "notes_on_the_results": {"notes": ["Without the coupling, neither edge is a threefold level that lies clear of the other bands, so no split-off energy is given."]}, "run_times": {"this_property": ["r²SCAN single point, 2 runs (12 atoms): 5 s (50 k-points) and 8 s (175 k-points) on 4 vCPUs (AMD EPYC).", "r²SCAN single point with band energies, 2 runs (12 atoms, 50 k-points): 7 s (bands at 21 k-points) and 9 s (bands at 50 k-points) on 4 vCPUs (AMD EPYC).", "r²SCAN+SOC single point with band energies (12 atoms, 50 k-points, with a search for the band edges over many further k-points): 14 s on 16 vCPUs (Intel Xeon).", "Together these used 5.7 vCPU-minutes."]}}